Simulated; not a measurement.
{"formula": "CaNb2O4", "space_group": "Pbcm", "property": "a calculation that gave no result", "of": {"calculation": "a search for hops corrected by DFT", "settings": {"ion": "Ca", "by": "interstitial", "directions": 1}}, "method": {"name": "a search for hops corrected by DFT, for the crystal as relaxed in r²SCAN", "program": "UPET 0.3.1, and the DFT code"}, "notes": ["The remaining notes are on the crystal's structure and ground state.", "The gap in r²SCAN is typically 20 to 30% too narrow, by our tests."], "caution": "Some of these results are doubtful; see the notes after them.", "structure": {"cell": {"a": 5.058, "b": 11.898, "c": 5.844}, "sites": [["Ca", "4d", 0.1915, 0.0037, 0.25], ["Nb", "4c", 0.3439, 0.25, 0], ["Nb", "4d", 0.1597, 0.7464, 0.25], ["O", "4d", 0.4861, 0.8565, 0.25], ["O", "4d", 0.4941, 0.6402, 0.25], ["O", "8e", 0.0074, 0.1379, 0.5043]], "relaxed_in": "r²SCAN", "starting_structure": "a measured one from the Crystallography Open Database"}, "ground_state": {"method": "r²SCAN", "program": "dft", "energy_above_hull_meV_per_atom": 0, "magnetic_order": "none"}, "notes_on_the_results": {"notes": ["No barrier is given for interstitial Ca, since one candidate hop's saddle wasn't reached or wasn't sought, and the learned potential's rough energy halfway along it leaves open that this hop gives a lower path. The search ran in the learned potential PET-MAD, in a supercell of 56 atoms that repeats every 7.7 Å, with the crystal's lattice held. The interstitial is made by adding Ca²⁺, against a uniform background charge. As the potential relaxes it in this supercell, without DFT, the interstitial can rest in several forms. The lowest turned up only along one of the paths, and is spread out, with 4 Ca atoms off their sites in place of 3, whose sites span 5.06 Å. Form A, which is 0.10 eV higher, is spread out, with 3 Ca atoms off their sites in place of 2, whose sites span 3.51 Å. Form B, which is 0.61 eV higher, is a pair of Ca atoms 3.07 Å apart that share one Ca site. In r²SCAN, the form that turned up along a path is the lowest, and form A is 0.13 eV higher and form B is 0.65 eV higher. Energies are counted from the interstitial's lowest form, and the potential's values, in the same supercell, are in brackets. Those, and the lengths of the hops, come from structures that the potential relaxed and DFT didn't. The interstitial's hop calculated in r²SCAN is one from form A to form A, in which 3 atoms move together, by 1.94, 1.67 and 1.55 Å, with its saddle at 0.40 eV (0.40). The potential's own energies, on structures that it relaxed and DFT didn't, give 0.40 eV in this supercell. Taken as they stand, DFT's give a path along c at 0.40 eV. That figure fails a check, so it may be far off, and doesn't count as a value. The potential's own figures are also in doubt, since the interstitial's forms shift against each other by 0.83 eV between supercells of 56 and 224 atoms. Within one search, any second potential only recalculates the energies, with no atom moved, and its figures aren't given here.", "In hindsight, the atoms don't move in step in the hop whose moves are 1.94, 1.67 and 1.55 Å, though they're said to move together. At the top of its path, at least one of them has under a third of the fastest one's pace, for the length of its move."]}, "run_times": {"this_calculation": ["The learned potential PET-MAD, relaxations and nudged elastic bands for an interstitial's hops (57 atoms, at least 8 paths, minima and saddles relaxed again with 225 atoms): 15 min on 16 vCPUs (AMD EPYC).", "The learned potential PET-MAD, finite-difference Hessian to precondition DFT's steps, 4 runs (57 atoms): 31 to 36 s each on 4 vCPUs (Intel Xeon), summing to 2.3 min.", "r²SCAN single point, 9 runs (57 atoms, 1 k-point, charged cell): 13 to 17 s each on 4 vCPUs (AMD EPYC), summing to 2.3 min.", "Together these used 4.3 vCPU-hours."]}}